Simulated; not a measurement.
{"formula": "Sc2HfZr", "space_group": "R3m", "property": "plasma frequency and Fermi velocity", "method": {"name": "r²SCAN", "program": "The DFT code and BoltzTraP2 26.3.1", "known_error": "In our tests on 28 metals, its plasma frequencies missed the measured ones by 13% in the median and were mostly too high, most of all in the magnets Fe and FeSn, at 1.7 and 2.6 times the measured."}, "notes": ["BoltzTraP2 interpolated the bands from 595 irreducible k-points. The sums over the Fermi surface are at 300 K, without spin–orbit coupling. The plasma frequency is Drude's, unscreened. All electrons are taken to have one mean free path λ, which isn't calculated. Correlations that make electrons heavier are left out.", "These are the figures of the magnetic order that is given, and can change much with that order."], "caution": "The crystal's structure or ground state is in some doubt; see the notes after the results.", "structure": {"cell": {"a": 3.23, "c": 31.332}, "sites": [["Sc", "3a", 0, 0, 0], ["Sc", "3a", 0, 0, 0.1682], ["Hf", "3a", 0, 0, 0.5835], ["Zr", "3a", 0, 0, 0.4187]], "relaxed_in": "r²SCAN", "starting_structure": "a calculated one from the Alexandria database"}, "values": {"plasma_frequency_eV": 2.93, "rms_fermi_velocity_1e5_m_per_s": 2.55, "resistivity_times_mean_free_path_1e-16_ohm_m2": 16.0, "lowest_plasma_frequency_eV": 2.17, "highest_plasma_frequency_eV": 3.24, "resistivity_times_mean_free_path_along_best_axis_1e-16_ohm_m2": 13.4, "resistivity_times_mean_free_path_along_worst_axis_1e-16_ohm_m2": 26.7, "spin_polarisation_of_current_percent": 2}, "ground_state": {"method": "r²SCAN", "program": "dft", "energy_above_hull_meV_per_atom": 80, "magnetic_order": "ferromagnetic", "kind_of_order_is_decided_in_this_method": false}, "notes_on_the_results": {"notes": ["The plasma frequency is 3.24 eV in the ab plane and 2.17 along c, with a root mean square of 2.93.", "The resistivity times λ is 13.4 × 10⁻¹⁶ Ω m² in the ab plane and 26.7 along c, with a harmonic mean of 16.0.", "The mean plasma frequency is 2.09 eV for the majority spin and 2.05 eV for the minority spin, which add in squares. In these sums the two spins have 0.69 and 0.50 states per eV and atom, with root-mean-square velocities of 2.39 and 2.76 × 10⁵ m/s. With one relaxation time, the current's spin polarisation is 2%, in favour of the majority spin.", "The remaining notes are on the crystal's structure and ground state.", "The magnetic order is undecided, since the lowest states are too close to rank with confidence. DFT often gives a metal weak moments that the real one lacks, so this one's may not be real."]}, "run_times": {"this_property": ["r²SCAN single point with band energies, 5 runs (4 atoms, 2,646 k-points, spin-polarised): from 36 s (bands at 198 k-points) to 82 s (bands at 320 k-points) on 16 vCPUs (Intel Xeon), summing to 4.8 min.", "BoltzTraP2, band interpolation and Boltzmann transport, 3 runs (4 atoms, 13 bands): from 6 s (88 irreducible k-points) to 7 s (595 irreducible k-points) on 4 vCPUs (AMD EPYC), summing to 19 s.", "Together these used 77 vCPU-minutes."]}}